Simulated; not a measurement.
{"formula": "SmBO3", "space_group": "P-1", "property": "infrared spectrum", "method": {"name": "r²SCAN, from the harmonic vibrations at Γ and the Born charges", "program": "our DFT code", "known_error": "In our tests of r²SCAN on 200 measured infrared and Raman lines of 41 crystals, half of the frequencies were within 1.6% and nine in ten within 7%, soft ones worst, but no intensity was compared with a measurement; none of those tests used our PAW files with 4f in the core."}, "notes": ["By symmetry, the optical modes are 30Ag, seen in Raman spectra alone; and 27Au, seen in infrared spectra alone.", "Only a few kinds of bond are examined in naming a mode's motion, so it may also stretch others.", "The lines are at their harmonic, transverse frequencies. Stability away from Γ wasn't calculated. Intensities are areas, averaged over directions and for a mole of the formula as it's written. A relative one has the largest as 100, and is null where symmetry forbids the line. Only the main shares of the kinetic energy are given.", "The remaining notes are on the crystal's structure and ground state.", "A measured crystal that otherwise matches it is reported with a distortion to a lower symmetry, which the calculated one lacks.", "A real form can lie above another if it is made at high pressure or temperature. DFT can also misrank two forms, as r²SCAN puts rutile above anatase, and hcp Co above bcc.", "Sm is calculated as trivalent, with its 4f electrons held in the core, so their moment and levels are left out. Its PAW file is pslibrary's, regenerated with an added f projector that was set by agreement with VASP.", "Sm's empty 4f level may really lie below the conduction band, and narrow the gap.", "The gap in r²SCAN is usually too narrow, unless a real 4f level lies inside it."], "caution": "The crystal's structure or ground state is in some doubt; see the notes after the results.", "values": {"infrared_active_lines": 27, "strongest_line_cm-1": 1338, "its_intensity_km_per_mol": 1049, "total_intensity_km_per_mol": 4525, "highest_polar_longitudinal_frequency_cm-1": 1463, "lines": [{"frequency_cm-1": 78, "symmetry": "Ag", "relative_intensity": null, "raman_active": true, "kinetic_energy": "Sm 79%, O 18%"}, {"frequency_cm-1": 86, "symmetry": "Ag", "relative_intensity": null, "raman_active": true, "kinetic_energy": "Sm 87%"}, {"frequency_cm-1": 95, "symmetry": "Au", "relative_intensity": 4, "raman_active": false, "kinetic_energy": "O 59%, Sm 34%"}, {"frequency_cm-1": 109, "symmetry": "Ag", "relative_intensity": null, "raman_active": true, "kinetic_energy": "Sm 77%, O 19%"}, {"frequency_cm-1": 113, "symmetry": "Au", "relative_intensity": 0, "raman_active": false, "kinetic_energy": "Sm 77%, O 19%"}, {"frequency_cm-1": 121, "symmetry": "Ag", "relative_intensity": null, "raman_active": true, "kinetic_energy": "Sm 79%, O 16%"}, {"frequency_cm-1": 123, "symmetry": "Au", "relative_intensity": 3, "raman_active": false, "kinetic_energy": "Sm 74%, O 25%"}, {"frequency_cm-1": 150, "symmetry": "Au", "relative_intensity": 1, "raman_active": false, "kinetic_energy": "O 54%, Sm 43%"}, {"frequency_cm-1": 151, "symmetry": "Ag", "relative_intensity": null, "raman_active": true, "kinetic_energy": "Sm 73%, O 26%"}, {"frequency_cm-1": 154, "symmetry": "Ag", "relative_intensity": null, "raman_active": true, "kinetic_energy": "Sm 91%"}, {"frequency_cm-1": 167, "symmetry": "Au", "relative_intensity": 2, "raman_active": false, "kinetic_energy": "O 50%, Sm 48%"}, {"frequency_cm-1": 175, "symmetry": "Ag", "relative_intensity": null, "raman_active": true, "kinetic_energy": "Sm 52%, O 45%"}, {"frequency_cm-1": 198, "symmetry": "Au", "relative_intensity": 11, "raman_active": false, "kinetic_energy": "O 72%, Sm 22%"}, {"frequency_cm-1": 207, "symmetry": "Ag", "relative_intensity": null, "raman_active": true, "kinetic_energy": "O 88%"}, {"frequency_cm-1": 209, "symmetry": "Au", "relative_intensity": 13, "raman_active": false, "kinetic_energy": "O 78%, Sm 16%", "motion": "stretches Sm–O"}, {"frequency_cm-1": 225, "symmetry": "Au", "relative_intensity": 25, "raman_active": false, "kinetic_energy": "O 74%, Sm 19%", "motion": "stretches Sm–O"}, {"frequency_cm-1": 228, "symmetry": "Ag", "relative_intensity": null, "raman_active": true, "kinetic_energy": "O 84%", "motion": "stretches Sm–O"}, {"frequency_cm-1": 236, "symmetry": "Ag", "relative_intensity": null, "raman_active": true, "kinetic_energy": "O 86%", "motion": "turns BO₃ groups"}, {"frequency_cm-1": 252, "symmetry": "Ag", "relative_intensity": null, "raman_active": true, "kinetic_energy": "O 82%", "motion": "shifts BO₃ groups"}, {"frequency_cm-1": 275, "symmetry": "Au", "relative_intensity": 10, "raman_active": false, "kinetic_energy": "O 82%", "motion": "stretches Sm–O"}, {"frequency_cm-1": 276, "symmetry": "Ag", "relative_intensity": null, "raman_active": true, "kinetic_energy": "O 77%, B 16%", "motion": "shifts BO₃ groups"}, {"frequency_cm-1": 285, "symmetry": "Ag", "relative_intensity": null, "raman_active": true, "kinetic_energy": "O 81%", "motion": "shifts BO₃ groups"}, {"frequency_cm-1": 287, "symmetry": "Au", "relative_intensity": 1, "raman_active": false, "kinetic_energy": "O 80%", "motion": "shifts BO₃ groups"}, {"frequency_cm-1": 293, "symmetry": "Au", "relative_intensity": 14, "raman_active": false, "kinetic_energy": "O 82%", "motion": "stretches Sm–O"}, {"frequency_cm-1": 301, "symmetry": "Ag", "relative_intensity": null, "raman_active": true, "kinetic_energy": "O 84%", "motion": "shifts BO₃ groups"}, {"frequency_cm-1": 304, "symmetry": "Au", "relative_intensity": 9, "raman_active": false, "kinetic_energy": "O 87%", "motion": "stretches Sm–O"}, {"frequency_cm-1": 324, "symmetry": "Ag", "relative_intensity": null, "raman_active": true, "kinetic_energy": "O 87%", "motion": "stretches Sm–O"}, {"frequency_cm-1": 326, "symmetry": "Au", "relative_intensity": 22, "raman_active": false, "kinetic_energy": "O 80%", "motion": "stretches Sm–O"}, {"frequency_cm-1": 340, "symmetry": "Ag", "relative_intensity": null, "raman_active": true, "kinetic_energy": "O 88%", "motion": "turns BO₃ groups"}, {"frequency_cm-1": 350, "symmetry": "Au", "relative_intensity": 3, "raman_active": false, "kinetic_energy": "O 97%", "motion": "turns BO₃ groups"}, {"frequency_cm-1": 367, "symmetry": "Au", "relative_intensity": 1, "raman_active": false, "kinetic_energy": "O 90%", "motion": "stretches Sm–O"}, {"frequency_cm-1": 375, "symmetry": "Ag", "relative_intensity": null, "raman_active": true, "kinetic_energy": "O 94%", "motion": "turns BO₃ groups"}, {"frequency_cm-1": 400, "symmetry": "Ag", "relative_intensity": null, "raman_active": true, "kinetic_energy": "O 94%", "motion": "turns BO₃ groups"}, {"frequency_cm-1": 559, "symmetry": "Au", "relative_intensity": 1, "raman_active": false, "kinetic_energy": "O 90%", "motion": "bends BO₃ groups"}, {"frequency_cm-1": 573, "symmetry": "Ag", "relative_intensity": null, "raman_active": true, "kinetic_energy": "O 90%", "motion": "bends BO₃ groups"}, {"frequency_cm-1": 578, "symmetry": "Au", "relative_intensity": 0, "raman_active": false, "kinetic_energy": "O 90%", "motion": "bends BO₃ groups"}, {"frequency_cm-1": 584, "symmetry": "Ag", "relative_intensity": null, "raman_active": true, "kinetic_energy": "O 89%", "motion": "bends BO₃ groups"}, {"frequency_cm-1": 643, "symmetry": "Ag", "relative_intensity": null, "raman_active": true, "kinetic_energy": "O 90%", "motion": "bends BO₃ groups"}, {"frequency_cm-1": 657, "symmetry": "Au", "relative_intensity": 0, "raman_active": false, "kinetic_energy": "O 85%", "motion": "bends BO₃ groups"}, {"frequency_cm-1": 667, "symmetry": "Ag", "relative_intensity": null, "raman_active": true, "kinetic_energy": "O 90%", "motion": "bends BO₃ groups"}, {"frequency_cm-1": 671, "symmetry": "Au", "relative_intensity": 4, "raman_active": false, "kinetic_energy": "O 89%", "motion": "bends BO₃ groups"}, {"frequency_cm-1": 720, "symmetry": "Au", "relative_intensity": 20, "raman_active": false, "kinetic_energy": "B 80%, O 20%", "motion": "bends BO₃ groups"}, {"frequency_cm-1": 729, "symmetry": "Ag", "relative_intensity": null, "raman_active": true, "kinetic_energy": "B 75%, O 25%", "motion": "bends BO₃ groups"}, {"frequency_cm-1": 734, "symmetry": "Ag", "relative_intensity": null, "raman_active": true, "kinetic_energy": "B 74%, O 26%", "motion": "bends BO₃ groups"}, {"frequency_cm-1": 740, "symmetry": "Au", "relative_intensity": 5, "raman_active": false, "kinetic_energy": "B 71%, O 29%", "motion": "bends BO₃ groups"}, {"frequency_cm-1": 941, "symmetry": "Au", "relative_intensity": 0, "raman_active": false, "kinetic_energy": "O 97%", "motion": "stretches B–O symmetrically"}, {"frequency_cm-1": 947, "symmetry": "Ag", "relative_intensity": null, "raman_active": true, "kinetic_energy": "O 99%", "motion": "stretches B–O symmetrically"}, {"frequency_cm-1": 949, "symmetry": "Au", "relative_intensity": 1, "raman_active": false, "kinetic_energy": "O 97%", "motion": "stretches B–O symmetrically"}, {"frequency_cm-1": 954, "symmetry": "Ag", "relative_intensity": null, "raman_active": true, "kinetic_energy": "O 98%", "motion": "stretches B–O symmetrically"}, {"frequency_cm-1": 1176, "symmetry": "Au", "relative_intensity": 54, "raman_active": false, "kinetic_energy": "B 73%, O 27%", "motion": "stretches B–O antisymmetrically"}, {"frequency_cm-1": 1179, "symmetry": "Au", "relative_intensity": 75, "raman_active": false, "kinetic_energy": "B 73%, O 27%", "motion": "stretches B–O antisymmetrically"}, {"frequency_cm-1": 1194, "symmetry": "Ag", "relative_intensity": null, "raman_active": true, "kinetic_energy": "B 73%, O 27%", "motion": "stretches B–O antisymmetrically"}, {"frequency_cm-1": 1194, "symmetry": "Ag", "relative_intensity": null, "raman_active": true, "kinetic_energy": "B 73%, O 27%", "motion": "stretches B–O antisymmetrically"}, {"frequency_cm-1": 1328, "symmetry": "Au", "relative_intensity": 50, "raman_active": false, "kinetic_energy": "B 73%, O 27%", "motion": "stretches B–O antisymmetrically"}, {"frequency_cm-1": 1333, "symmetry": "Ag", "relative_intensity": null, "raman_active": true, "kinetic_energy": "B 75%, O 25%", "motion": "stretches B–O antisymmetrically"}, {"frequency_cm-1": 1338, "symmetry": "Au", "relative_intensity": 100, "raman_active": false, "kinetic_energy": "B 73%, O 27%", "motion": "stretches B–O antisymmetrically"}, {"frequency_cm-1": 1347, "symmetry": "Ag", "relative_intensity": null, "raman_active": true, "kinetic_energy": "B 74%, O 26%", "motion": "stretches B–O antisymmetrically"}]}, "structure": {"cell": {"a": 6.234, "b": 6.487, "c": 6.492, "alpha": 93.09, "beta": 107.9, "gamma": 107.44}, "sites": [["Sm", "2i", 0.0589, 0.3455, 0.271], ["Sm", "2i", 0.4377, 0.2178, 0.8133], ["B", "2i", 0.0228, 0.7861, 0.2405], ["B", "2i", 0.4906, 0.2712, 0.2763], ["O", "2i", 0.0305, 0.0262, 0.7706], ["O", "2i", 0.0892, 0.3636, 0.6464], ["O", "2i", 0.1499, 0.7169, 0.1281], ["O", "2i", 0.3752, 0.3845, 0.1279], ["O", "2i", 0.3781, 0.8343, 0.7971], ["O", "2i", 0.4541, 0.2662, 0.4708]], "relaxed_in": "r²SCAN", "starting_structure": "a calculated one from the Materials Project"}, "ground_state": {"method": "r²SCAN", "program": "our DFT code", "energy_above_hull_meV_per_atom": 10, "magnetic_order_without_4f_moments": "none"}, "notes_on_the_results": {"notes": ["The Born charges, as means over directions and each element's atoms, are 3.94 for Sm, 2.22 for B and −2.06 for O. A line's dipole needn't follow from the mean Born charges, since their principal values run from 0.72 to 3.27 for B and from −3.34 to −1.05 for O.", "The remaining notes are on the crystal's structure and ground state.", "The crystal lies 10 meV per atom above another structure of this formula, one built by analogy with a form of GdBO₃, in space group C2/c."]}, "run_times": {"this_property": ["Our DFT code, r²SCAN DFPT Γ-point phonons, permittivity and Born charges with their ground state (20 atoms, 48 k-points): 13 min on 16 vCPUs (Intel Xeon)."]}}